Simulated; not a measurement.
{"series": "Ions by the loss of SiH3 from M(SiH3)Cl3, in the gas", "what_changes": "the central atom, M", "about": "These values are gathered from the members' own records, and the series may have further members that aren't given here. A pair of members is compared in the methods that have both. The methods disagree on it if two put it in opposite orders, each by more than any stated margin, and it's otherwise too close to tell if one is within that margin. Signs are counted likewise. A percentage is null where the mean size is within the margin. Agreement between methods doesn't show that they're right.", "quantities": [{"quantity": "the threshold at 0 K of dissociative attachment, with the electron on what is lost, in eV", "methods_and_checks": ["A threshold is the least energy that an electron has to bring for the parts at rest, with no barrier or resonance calculated, and a negative one means that the step gives out energy. Single points in PySCF, in a triple-zeta basis with diffuse functions (quadruple zeta for CCSD(T)), on ωB97X-D3(BJ) structures, with a shared spin–orbit shift and, unless the value is vertical, zero-point energy. A member may never have been made. Each ion has the lowest form that any start reached. Other isomers weren't searched for, and may lie lower. Thresholds of attachment aren't checked against measurements."], "members": [{"member": "e⁻ + Ti(SiH3)Cl3 → TiCl3 + SiH3⁻", "ωB97M-V": 0.15, "PBE0-D3(BJ)": 0.3, "r²SCAN-D4": 0.45, "B2GP-PLYP-D3(BJ)": 0.61, "CCSD(T)": 0.44}, {"member": "e⁻ + Zr(SiH3)Cl3 → ZrCl3 + SiH3⁻", "ωB97M-V": 0.89, "PBE0-D3(BJ)": 1.0, "r²SCAN-D4": 0.96, "B2GP-PLYP-D3(BJ)": 1.17, "CCSD(T)": 0.99}, {"member": "e⁻ + Hf(SiH3)Cl3 → HfCl3 + SiH3⁻", "ωB97M-V": 1.23, "PBE0-D3(BJ)": 1.3, "r²SCAN-D4": 1.23, "B2GP-PLYP-D3(BJ)": 1.46, "CCSD(T)": 1.27}, {"member": "e⁻ + V(SiH3)Cl3 → VCl3 + SiH3⁻", "note": "In the reference determinant of B2GP-PLYP-D3(BJ), V(SiH3)Cl3 is a mixture of spins (⟨S²⟩ is 1.07, against 0.75 for a pure doublet), which makes B2GP-PLYP-D3(BJ) less sure.", "ωB97M-V": -0.09, "PBE0-D3(BJ)": 0.03, "r²SCAN-D4": 0.23, "B2GP-PLYP-D3(BJ)": 0.08, "CCSD(T)": 0.18}, {"member": "e⁻ + Si(SiH3)Cl3 → SiCl3 + SiH3⁻", "ωB97M-V": 1.91, "PBE0-D3(BJ)": 1.88, "r²SCAN-D4": 1.76, "B2GP-PLYP-D3(BJ)": 2.04, "CCSD(T)": 1.95}], "agreement": {"margin": 0.05, "all methods": {"on_each_member's_sign": {"agree": 4, "disagree": 1}, "on_each_pair's_order": {"agree": 10, "disagree": 0}}, "PBE0-D3(BJ) against ωB97M-V": {"on_each_member's_sign": {"agree": 4, "disagree": 0, "too_close_to_tell": 1}, "on_each_pair's_order": {"agree": 10, "disagree": 0}, "mean_difference": 0.084, "mean_absolute_difference_as_percent_of_the_mean_size": 11.2, "mean_absolute_difference_in_changes_between_members_as_percent_of_their_mean_size": 8.1}, "r²SCAN-D4 against ωB97M-V": {"on_each_member's_sign": {"agree": 4, "disagree": 1}, "on_each_pair's_order": {"agree": 10, "disagree": 0}, "mean_difference": 0.108, "mean_absolute_difference_as_percent_of_the_mean_size": 19.7, "mean_absolute_difference_in_changes_between_members_as_percent_of_their_mean_size": 24.4}, "B2GP-PLYP-D3(BJ) against ωB97M-V": {"on_each_member's_sign": {"agree": 4, "disagree": 1}, "on_each_pair's_order": {"agree": 10, "disagree": 0}, "mean_difference": 0.254, "mean_absolute_difference_as_percent_of_the_mean_size": 29.7, "mean_absolute_difference_in_changes_between_members_as_percent_of_their_mean_size": 15.2}, "CCSD(T) against ωB97M-V": {"on_each_member's_sign": {"agree": 4, "disagree": 1}, "on_each_pair's_order": {"agree": 10, "disagree": 0}, "mean_difference": 0.148, "mean_absolute_difference_as_percent_of_the_mean_size": 17.3, "mean_absolute_difference_in_changes_between_members_as_percent_of_their_mean_size": 14.4}}}, {"quantity": "the threshold at 0 K of dissociative ionisation, in eV", "methods_and_checks": ["A threshold is the least energy that an electron has to bring for the parts at rest, with no barrier or resonance calculated, and a negative one means that the step gives out energy. Single points in PySCF, in a triple-zeta basis with diffuse functions (quadruple zeta for CCSD(T)), on ωB97X-D3(BJ) structures, with a shared spin–orbit shift and, unless the value is vertical, zero-point energy. A member may never have been made. Each ion has the lowest form that any start reached. Other isomers weren't searched for, and may lie lower. The check that follows covers only the members that are marked as within it. On 16 measured thresholds of dissociative ionisation (of halomethanes, three hydrides and three carbonyls), ωB97M-V is off by a mean of 0.25 eV (2.1%), which passes the limit of 3% that was set beforehand, as do its trends."], "members": [{"member": "e⁻ + Ti(SiH3)Cl3 → TiCl3⁺ + SiH3 + 2 e⁻", "ωB97M-V": 10.77, "PBE0-D3(BJ)": 10.59, "r²SCAN-D4": 10.39, "B2GP-PLYP-D3(BJ)": 10.61, "CCSD(T)": 10.68}, {"member": "e⁻ + Zr(SiH3)Cl3 → ZrCl3⁺ + SiH3 + 2 e⁻", "ωB97M-V": 10.22, "PBE0-D3(BJ)": 10.13, "r²SCAN-D4": 10.0, "B2GP-PLYP-D3(BJ)": 10.25, "CCSD(T)": 10.24}, {"member": "e⁻ + Hf(SiH3)Cl3 → HfCl3⁺ + SiH3 + 2 e⁻", "ωB97M-V": 10.45, "PBE0-D3(BJ)": 10.36, "r²SCAN-D4": 10.28, "B2GP-PLYP-D3(BJ)": 10.46, "CCSD(T)": 10.45}, {"member": "e⁻ + Si(SiH3)Cl3 → SiCl3⁺ + SiH3 + 2 e⁻", "ωB97M-V": 11.11, "PBE0-D3(BJ)": 11.15, "r²SCAN-D4": 11.01, "B2GP-PLYP-D3(BJ)": 11.12, "CCSD(T)": 11.16}], "agreement": {"margin": 0.05, "all methods": {"on_each_member's_sign": {"agree": 4, "disagree": 0}, "on_each_pair's_order": {"agree": 6, "disagree": 0}}, "PBE0-D3(BJ) against ωB97M-V": {"on_each_member's_sign": {"agree": 4, "disagree": 0}, "on_each_pair's_order": {"agree": 6, "disagree": 0}, "mean_difference": -0.08, "mean_absolute_difference_as_percent_of_the_mean_size": 0.9, "mean_absolute_difference_in_changes_between_members_as_percent_of_their_mean_size": 22.1}, "r²SCAN-D4 against ωB97M-V": {"on_each_member's_sign": {"agree": 4, "disagree": 0}, "on_each_pair's_order": {"agree": 6, "disagree": 0}, "mean_difference": -0.217, "mean_absolute_difference_as_percent_of_the_mean_size": 2.0, "mean_absolute_difference_in_changes_between_members_as_percent_of_their_mean_size": 29.8}, "B2GP-PLYP-D3(BJ) against ωB97M-V": {"on_each_member's_sign": {"agree": 4, "disagree": 0}, "on_each_pair's_order": {"agree": 6, "disagree": 0}, "mean_difference": -0.0275, "mean_absolute_difference_as_percent_of_the_mean_size": 0.5, "mean_absolute_difference_in_changes_between_members_as_percent_of_their_mean_size": 19.1}, "CCSD(T) against ωB97M-V": {"on_each_member's_sign": {"agree": 4, "disagree": 0}, "on_each_pair's_order": {"agree": 6, "disagree": 0}, "mean_difference": -0.005, "mean_absolute_difference_as_percent_of_the_mean_size": 0.4, "mean_absolute_difference_in_changes_between_members_as_percent_of_their_mean_size": 14.7}}}, {"quantity": "the threshold at 0 K of dissociative attachment, with the electron on what remains, in eV", "methods_and_checks": ["A threshold is the least energy that an electron has to bring for the parts at rest, with no barrier or resonance calculated, and a negative one means that the step gives out energy. Single points in PySCF, in a triple-zeta basis with diffuse functions (quadruple zeta for CCSD(T)), on ωB97X-D3(BJ) structures, with a shared spin–orbit shift and, unless the value is vertical, zero-point energy. A member may never have been made. Each ion has the lowest form that any start reached. Other isomers weren't searched for, and may lie lower. Thresholds of attachment aren't checked against measurements."], "members": [{"member": "e⁻ + Ti(SiH3)Cl3 → TiCl3⁻ + SiH3", "note": "ωB97M-V is 0.44 eV from CCSD(T) for this value, so the main value is unsure. CCSD(T) is unsure, since its triples move it by 0.75 eV for this value.", "ωB97M-V": -0.58, "PBE0-D3(BJ)": -0.42, "r²SCAN-D4": -0.11, "B2GP-PLYP-D3(BJ)": -0.15, "CCSD(T)": -0.14}, {"member": "e⁻ + Zr(SiH3)Cl3 → ZrCl3⁻ + SiH3", "note": "The methods disagree on the spin of ZrCl3⁻: the triplet is lower in PBE0-D3(BJ), by up to 0.02 eV. The relaxed ZrCl3⁻ is taken as the singlet in every method. In the reference determinant of B2GP-PLYP-D3(BJ), ZrCl3⁻ is a mixture of spins (⟨S²⟩ is 0.62, against 0.00 for a pure singlet), which makes B2GP-PLYP-D3(BJ) less sure.", "ωB97M-V": 0.92, "PBE0-D3(BJ)": 1.03, "r²SCAN-D4": 0.94, "B2GP-PLYP-D3(BJ)": 1.12, "CCSD(T)": 0.91}, {"member": "e⁻ + Hf(SiH3)Cl3 → HfCl3⁻ + SiH3", "ωB97M-V": 1.34, "PBE0-D3(BJ)": 1.42, "r²SCAN-D4": 1.4, "B2GP-PLYP-D3(BJ)": 1.38, "CCSD(T)": 1.2}, {"member": "e⁻ + Si(SiH3)Cl3 → SiCl3⁻ + SiH3", "ωB97M-V": 0.33, "PBE0-D3(BJ)": 0.41, "r²SCAN-D4": 0.34, "B2GP-PLYP-D3(BJ)": 0.44, "CCSD(T)": 0.41}], "agreement": {"margin": 0.05, "all methods": {"on_each_member's_sign": {"agree": 4, "disagree": 0}, "on_each_pair's_order": {"agree": 6, "disagree": 0}}, "PBE0-D3(BJ) against ωB97M-V": {"on_each_member's_sign": {"agree": 4, "disagree": 0}, "on_each_pair's_order": {"agree": 6, "disagree": 0}, "mean_difference": 0.107, "mean_absolute_difference_as_percent_of_the_mean_size": 13.6, "mean_absolute_difference_in_changes_between_members_as_percent_of_their_mean_size": 4.3}, "r²SCAN-D4 against ωB97M-V": {"on_each_member's_sign": {"agree": 4, "disagree": 0}, "on_each_pair's_order": {"agree": 6, "disagree": 0}, "mean_difference": 0.14, "mean_absolute_difference_as_percent_of_the_mean_size": 17.7, "mean_absolute_difference_in_changes_between_members_as_percent_of_their_mean_size": 22.4}, "B2GP-PLYP-D3(BJ) against ωB97M-V": {"on_each_member's_sign": {"agree": 4, "disagree": 0}, "on_each_pair's_order": {"agree": 6, "disagree": 0}, "mean_difference": 0.195, "mean_absolute_difference_as_percent_of_the_mean_size": 24.6, "mean_absolute_difference_in_changes_between_members_as_percent_of_their_mean_size": 19.8}, "CCSD(T) against ωB97M-V": {"on_each_member's_sign": {"agree": 4, "disagree": 0}, "on_each_pair's_order": {"agree": 6, "disagree": 0}, "mean_difference": 0.0925, "mean_absolute_difference_as_percent_of_the_mean_size": 21.1, "mean_absolute_difference_in_changes_between_members_as_percent_of_their_mean_size": 28.8}}}]}